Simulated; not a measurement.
{"formula": "RhPt4Cu5", "space_group": "P-1", "property": "orbital make-up of the electronic states", "method": {"name": "r²SCAN, with Löwdin's projections of the states", "program": "our DFT code", "known_error": "In our tests on 61 crystals, our DFT code and VASP agreed within 0.05 eV on a centre and 1 point on a share nine times in ten, but another choice of orbitals often changes a share by 10 to 60% of itself, and typically moves a centre by 0.1 eV, or by 0.3 for an early metal's d and 0.7 for a metal's p."}, "notes": ["Our DFT code projects the states on free atoms' orbitals, made orthogonal by Löwdin's method, and our own script averages over energy, so counts and shares are approximate.", "A shell's centre is the mean energy of the middle 80% of its filled states, over all its element's atoms, and its marks are the means around their 10% and 90% points. Its count includes its share of the bonds, so a formally empty shell has one too.", "Energies are from the Fermi level, and states are counted down to −12 eV. A shell may have gaps between its marks, so its centre is a mean and needn't be a level. Weight in a distant band can pull a mark far out, and the centre too.", "Densities of states are of both spins, and are converged to about 5%, except beside narrow peaks and in dips. Those at the Fermi level are averaged over about 0.1 eV, so beside a steep edge they take in its tail.", "The rest of the states lies in shells that aren't named, such as most elements' outer s, or in no orbital, as between the atoms. Most metals' empty p shells aren't projected on, so their neighbours' counts and shares take in part of that weight.", "These states are calculated without spin–orbit coupling, which would split Pt 5d."], "structure": {"cell": {"a": 4.619, "b": 5.297, "c": 5.995, "alpha": 77.24, "beta": 74.68, "gamma": 73.53}, "sites": [["Rh", "1a", 0, 0, 0], ["Pt", "2i", 0.1971, 0.3045, 0.6029], ["Pt", "2i", 0.3971, 0.1075, 0.1969], ["Cu", "1c", 0, 0.5, 0], ["Cu", "2i", 0.2005, 0.7977, 0.6024], ["Cu", "2i", 0.4016, 0.5983, 0.1994]], "relaxed_in": "r²SCAN", "starting_structure": "a calculated one from the Alexandria database"}, "values": {"filled_shells": {"Rh 4d": {"electrons_per_atom": 8.3, "centre_eV": -2.6, "lower_mark_eV": -5.4, "upper_mark_eV": -0.4}, "Pt 5d": {"electrons_per_atom": 9.1, "centre_eV": -3.35, "lower_mark_eV": -5.7, "upper_mark_eV": -0.7}, "Cu 3d": {"electrons_per_atom": 9.7, "centre_eV": -2.5, "lower_mark_eV": -4.3, "upper_mark_eV": -1.1}}, "states_at_the_fermi_level_per_eV_per_atom": 0.62, "mean_states_per_eV_per_atom_in_ranges_from_the_fermi_level": {"−1.5 to 0 eV": 1.39, "−0.3 to 0 eV": 0.81, "0 to 0.3 eV": 0.58, "0 to 1.5 eV": 0.38}, "shares_at_the_fermi_level_percent": {"Pt 5d": 43, "Rh 4d": 24, "Cu 3d": 18, "the rest": 15}, "states_at_the_fermi_level_per_eV_per_atom_of_its_element": {"Rh 4d": 1.46, "Pt 5d": 0.67, "Cu 3d": 0.22}}, "ground_state": {"method": "r²SCAN", "program": "our DFT code", "energy_above_hull_meV_per_atom": 42, "magnetic_order": "none"}, "notes_on_the_results": {"notes": ["Within 1.5 eV of the Fermi level the density of states, per eV and atom and averaged over about 0.1 eV, is highest (1.95) at the lower end of that range. Within 1.5 eV of the Fermi level it is lowest (0.24) at +1.20 eV."]}, "run_times": {"this_property": ["Our DFT code, r²SCAN single point with density of states (10 atoms, 336 k-points, 2,340-point k-mesh for the density of states): 68 s on 16 vCPUs (AMD EPYC)."]}}